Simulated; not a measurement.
{"formula": "Rb2AgNbS4", "space_group": "Fddd", "property": "point defect", "of": {"defect": "Rb vacancy"}, "method": {"name": "HSE06 supercell at one k-point, with the atoms held where r²SCAN+rVV10 left them after a search in PBEsol, and corrected for its size", "program": "VASP 6.6.1, with our DFT code for the band gap and the permittivities, and pydefect 0.10.1 for the correction", "known_error": "This sort of defect wasn't checked systematically, but donors' levels deeper than 0.1 eV were 0.3 eV from measured ones on average, and anion vacancies' 0.5 eV; it binds localised holes less deeply than our study in r²SCAN, by up to 2 eV in the widest gaps."}, "notes": ["Charges from +1 to −1 were calculated, in a supercell of 48 atoms whose images lie 11.1 Å apart. There, at one mean-value k-point, away from Γ, VASP relaxed six defect structures with PBEsol, and then, with r²SCAN+rVV10, the best at each charge that the defect held. A relaxation stops, often at its first step in the second functional, once it is predicted to gain under 4 meV more in the first or 8 meV in the second, and that gain is counted. One that runs out of steps may have up to 50 meV left. The size correction (after Kumagai and Oba) uses a static permittivity of 5.6 to 7.9 by axis.", "The remaining notes are on the crystal's structure and ground state.", "r²SCAN+rVV10 puts Cu's and Ag's filled d levels too high, so such a compound's gap is typically 0.6 to 1.1 eV too narrow, and can close."], "caution": "Some of these results are doubtful; see the notes after them.", "structure": {"origin_choice": 2, "cell": {"a": 5.906, "b": 13.459, "c": 23.266}, "sites": [["Rb", "16g", 0.125, 0.125, 0.4443], ["Ag", "8a", 0.125, 0.125, 0.125], ["Nb", "8b", 0.125, 0.125, 0.625], ["S", "32h", 0.0917, 0.2737, 0.9322]], "relaxed_in": "r²SCAN+rVV10", "starting_structure": "a measured one from the Crystallography Open Database"}, "values": {"host_band_gap_eV": 3.13, "stable_charges": [0, -1], "further_charges_may_be_stable": true, "transition_levels": [{"charges": "0/-1", "above_valence_band_eV": null, "below_conduction_band_eV": null}]}, "ground_state": {"method": "r²SCAN+rVV10", "program": "our DFT code", "energy_above_hull_meV_per_atom": 0, "magnetic_order": "none"}, "notes_on_the_results": {"notes": ["VASP then ran HSE06 on two of the defect's structures and on the perfect cell, with the atoms held. Those are the states that were stable in r²SCAN or might become so, and the hybrid hasn't tested any other charge. The valence-band top is the perfect cell's highest level, moved by r²SCAN's step from its k-point to the true top, and the gap of 3.1 eV is HSE06's by our DFT code.", "As the Fermi level rises through the gap, the defect's charge goes from 0 to −1. (0/−1) isn't settled: at a charge of 0, the study in r²SCAN, with self-interaction taken out, traps its hole, and the hybrid binds it less than that study does, and by under 0.6 eV if at all, on a structure from that study. It isn't known whether the defect can turn positive.", "Counting from the valence-band top, the study from r²SCAN+rVV10's energies, in the same gap, has (0/−1) at 0.69 eV. That study's energy at a charge of 0 isn't plain r²SCAN's, whose self-interaction tends to spread a carrier. The trapped hole's energy is taken from its orbital, as calculated in the same structure without that carrier.", "At a charge of −1, its 8 nearest S (at first 3.42 to 3.74 Å away) move about 0.05 Å outwards, its 2 nearest Ag (at first 4.01 Å away) move about 0.05 Å outwards, and its 2 nearest Nb (at first 4.01 Å away) move about 0.05 Å outwards.", "With self-interaction taken out, the study in r²SCAN traps a hole 0.69 eV from the valence-band top, at a charge of 0. Methods can differ by half an eV or more on such a carrier, even on one structure.", "These further numbers aren't settled. A state at a charge of 0 isn't counted, since a carrier is bound less than in r²SCAN with its self-interaction taken out. If it is counted, then by HSE06's own states, at 0 and −1, (0/−1) lies 0.28 eV above the valence-band top. The energy of so spread a hole depends on the cell. At its one k-point, the perfect crystal's highest filled level lies 0.20 eV below the valence-band top, and the hole gains up to 0.09 eV by exchange with itself.", "No starting structure put a second hole into the first one's distortion, so a state with two may lie lower than any here, which would deepen its level or add one.", "HSE06 often makes so wide a gap too narrow, by a few tenths of an eV or, in the widest, by over 2 eV, so levels may lie further from one edge or both than is given, and one just inside the true gap may be missed."]}, "run_times": {"this_property": ["Our DFT code, r²SCAN single point, 2 runs (16 atoms): 11 s (20 k-points) and 24 s (120 k-points) on 4 vCPUs (AMD EPYC).", "Our DFT code, r²SCAN single point with band energies (16 atoms, 20 k-points, bands at 64 k-points): 11 s on 16 vCPUs (AMD EPYC).", "Our DFT code, r²SCAN single point with band energies (16 atoms, 20 k-points, bands at 20 k-points): 22 s on 4 vCPUs (AMD EPYC).", "Our DFT code, HSE06 single point with band energies (16 atoms, 24 k-points, bands at 2 k-points): 3.4 min on 16 vCPUs (AMD EPYC).", "Our DFT code, r²SCAN single point with band energies (16 atoms, 75 k-points, bands at 4 k-points): 19 s on 4 vCPUs (AMD EPYC).", "Our DFT code, r²SCAN DFPT Γ-point phonons, permittivity and Born charges with their ground state (16 atoms, 40 k-points, further k-points of its own for the field's response): 55 s on 16 vCPUs (AMD EPYC).", "pydefect, finite-size charge corrections, 15 runs: 2 to 4 s each on 4 vCPUs, summing to 37 s.", "Its runs, timed or not, include those on the perfect crystal, and the semilocal search for the defect's structures."]}}